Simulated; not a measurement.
{"series": "Permittivity and gap: rock-salt MgO with 1 Be for Mg in 16 formula units, as a (001) film clamped to the lattice of an electrode", "what_changes": "the electrode", "about": "These values are gathered from the members' own records, and the series may have further members that aren't given here. A pair of members is compared in the methods that have both. The methods disagree on it if two put it in opposite orders, each by more than any stated margin, and it's otherwise too close to tell if one is within that margin. Signs are counted likewise. A percentage is null where the mean size is within the margin. Agreement between methods doesn't show that they're right.", "quantities": [{"quantity": "1000 over the static permittivity normal to the film", "methods_and_checks": ["DFT in VASP at 0 K, in small ordered cells, from structures that the learned potential PET-MAD proposed. Each functional has its own relaxations. Of the checks against measurements that bear on such cells, r²SCAN+rVV10 passed 2 and missed 2, as the members' records say. It missed the check of changes with doping and alloying. A doped cell is one arrangement in one shape of cell, either of which can decide the sign of a change. Measured films of about Mg₁₃Be₃O₁₆ have a permittivity of 18 (Lee and others), nearly twice MgO's, which this method misses: r²SCAN+rVV10 gives about 9.6, against MgO's 9.5."], "members": [{"member": "NbN", "note": "By formal charges, its ions' shifts give a polarisation in µC/cm² of 14.6 in r²SCAN+rVV10, 13.8 in PBEsol and 13.9 in the LDA.", "r²SCAN+rVV10": 137.8, "PBEsol": 124.0, "LDA": 128.1}, {"member": "TiN", "note": "By formal charges, its ions' shifts give a polarisation in µC/cm² of 12 in r²SCAN+rVV10, 11.1 in PBEsol and 10.9 in the LDA.", "r²SCAN+rVV10": 111.1, "PBEsol": 96.8, "LDA": 105.2}, {"member": "VN", "note": "By formal charges, its ions' shifts give a polarisation in µC/cm² of 10.1 in r²SCAN+rVV10, 9.1 in PBEsol and 8.6 in the LDA.", "r²SCAN+rVV10": 85.3, "PBEsol": 68.8, "LDA": 78.8}], "agreement": {"margin": 0.9, "all methods": {"on_each_member's_sign": {"agree": 3, "disagree": 0}, "on_each_pair's_order": {"agree": 3, "disagree": 0}}, "PBEsol against r²SCAN+rVV10": {"on_each_member's_sign": {"agree": 3, "disagree": 0}, "on_each_pair's_order": {"agree": 3, "disagree": 0}, "mean_difference": -14.9, "mean_absolute_difference_as_percent_of_the_mean_size": 13.3, "mean_absolute_difference_in_changes_between_members_as_percent_of_their_mean_size": 5.1}, "LDA against r²SCAN+rVV10": {"on_each_member's_sign": {"agree": 3, "disagree": 0}, "on_each_pair's_order": {"agree": 3, "disagree": 0}, "mean_difference": -7.37, "mean_absolute_difference_as_percent_of_the_mean_size": 6.6, "mean_absolute_difference_in_changes_between_members_as_percent_of_their_mean_size": 7.2}}}, {"quantity": "1000 over the mean static permittivity", "methods_and_checks": ["DFT in VASP at 0 K, in small ordered cells, from structures that the learned potential PET-MAD proposed. Each functional has its own relaxations. Of the checks against measurements that bear on such cells, r²SCAN+rVV10 passed 2 and missed 2, as the members' records say. It missed the check of changes with doping and alloying. A doped cell is one arrangement in one shape of cell, either of which can decide the sign of a change. Measured films of about Mg₁₃Be₃O₁₆ have a permittivity of 18 (Lee and others), nearly twice MgO's, which this method misses: r²SCAN+rVV10 gives about 9.6, against MgO's 9.5."], "members": [{"member": "NbN", "note": "By formal charges, its ions' shifts give a polarisation in µC/cm² of 14.6 in r²SCAN+rVV10, 13.8 in PBEsol and 13.9 in the LDA.", "r²SCAN+rVV10": 62.9, "PBEsol": 68.0, "LDA": 66.4}, {"member": "TiN", "note": "By formal charges, its ions' shifts give a polarisation in µC/cm² of 12 in r²SCAN+rVV10, 11.1 in PBEsol and 10.9 in the LDA.", "r²SCAN+rVV10": 97.8, "PBEsol": 95.1, "LDA": 98.9}, {"member": "VN", "note": "By formal charges, its ions' shifts give a polarisation in µC/cm² of 10.1 in r²SCAN+rVV10, 9.1 in PBEsol and 8.6 in the LDA.", "r²SCAN+rVV10": 100.5, "PBEsol": 82.8, "LDA": 88.8}], "agreement": {"margin": 0.8, "all methods": {"on_each_member's_sign": {"agree": 3, "disagree": 0}, "on_each_pair's_order": {"agree": 2, "disagree": 1}}, "PBEsol against r²SCAN+rVV10": {"on_each_member's_sign": {"agree": 3, "disagree": 0}, "on_each_pair's_order": {"agree": 2, "disagree": 1}, "mean_difference": -5.1, "mean_absolute_difference_as_percent_of_the_mean_size": 9.8, "mean_absolute_difference_in_changes_between_members_as_percent_of_their_mean_size": 60.6}, "LDA against r²SCAN+rVV10": {"on_each_member's_sign": {"agree": 3, "disagree": 0}, "on_each_pair's_order": {"agree": 2, "disagree": 1}, "mean_difference": -2.37, "mean_absolute_difference_as_percent_of_the_mean_size": 6.2, "mean_absolute_difference_in_changes_between_members_as_percent_of_their_mean_size": 40.4}}}, {"quantity": "the permittivity between fields of ±1 MV/cm normal to the film", "methods_and_checks": ["DFT in VASP at 0 K, in small ordered cells, from structures that the learned potential PET-MAD proposed. Each functional has its own relaxations. For such cells it has no check against measurements. A doped cell is one arrangement in one shape of cell, either of which can decide the sign of a change."], "members": [{"member": "NbN", "r²SCAN+rVV10": 7.26, "PBEsol": 8.07, "LDA": 7.82}, {"member": "TiN", "r²SCAN+rVV10": 8.99, "PBEsol": 10.3, "LDA": 9.51}, {"member": "VN", "r²SCAN+rVV10": 11.7, "PBEsol": 14.5, "LDA": 12.7}], "agreement": {"margin": 0.4, "all methods": {"on_each_member's_sign": {"agree": 3, "disagree": 0}, "on_each_pair's_order": {"agree": 3, "disagree": 0}}, "PBEsol against r²SCAN+rVV10": {"on_each_member's_sign": {"agree": 3, "disagree": 0}, "on_each_pair's_order": {"agree": 3, "disagree": 0}, "mean_difference": 1.64, "mean_absolute_difference_as_percent_of_the_mean_size": 17.6, "mean_absolute_difference_in_changes_between_members_as_percent_of_their_mean_size": 44.8}, "LDA against r²SCAN+rVV10": {"on_each_member's_sign": {"agree": 3, "disagree": 0}, "on_each_pair's_order": {"agree": 3, "disagree": 0}, "mean_difference": 0.693, "mean_absolute_difference_as_percent_of_the_mean_size": 7.4, "mean_absolute_difference_in_changes_between_members_as_percent_of_their_mean_size": 10.8}}}, {"quantity": "the gap, in eV", "methods_and_checks": ["DFT in VASP at 0 K, in small ordered cells, from structures that the learned potential PET-MAD proposed. Each functional has its own relaxations, but for the hybrids and any G₀W₀, which are on the r²SCAN+rVV10 structures. Of the checks against measurements that bear on such cells, HSE06 passed 1 and missed none, as the members' records say. A doped cell is one arrangement in one shape of cell, either of which can decide the sign of a change."], "members": [{"member": "NbN", "r²SCAN+rVV10": 4.85, "PBEsol": 3.99, "LDA": 4.24, "HSE06": 5.74, "dielectric-dependent hybrid": 7.05}, {"member": "TiN", "r²SCAN+rVV10": 5.43, "PBEsol": 4.51, "LDA": 4.84, "HSE06": 6.34, "dielectric-dependent hybrid": 7.73}, {"member": "VN", "r²SCAN+rVV10": 5.85, "PBEsol": 4.89, "LDA": 5.26, "HSE06": 6.78, "dielectric-dependent hybrid": 8.22}], "agreement": {"margin": 0.02, "all methods": {"on_each_member's_sign": {"agree": 3, "disagree": 0}, "on_each_pair's_order": {"agree": 3, "disagree": 0}}, "PBEsol against r²SCAN+rVV10": {"on_each_member's_sign": {"agree": 3, "disagree": 0}, "on_each_pair's_order": {"agree": 3, "disagree": 0}, "mean_difference": -0.913, "mean_absolute_difference_as_percent_of_the_mean_size": 17.0, "mean_absolute_difference_in_changes_between_members_as_percent_of_their_mean_size": 10.0}, "LDA against r²SCAN+rVV10": {"on_each_member's_sign": {"agree": 3, "disagree": 0}, "on_each_pair's_order": {"agree": 3, "disagree": 0}, "mean_difference": -0.597, "mean_absolute_difference_as_percent_of_the_mean_size": 11.1, "mean_absolute_difference_in_changes_between_members_as_percent_of_their_mean_size": 2.0}, "HSE06 against r²SCAN+rVV10": {"on_each_member's_sign": {"agree": 3, "disagree": 0}, "on_each_pair's_order": {"agree": 3, "disagree": 0}, "mean_difference": 0.91, "mean_absolute_difference_as_percent_of_the_mean_size": 16.9, "mean_absolute_difference_in_changes_between_members_as_percent_of_their_mean_size": 4.0}, "dielectric-dependent hybrid against r²SCAN+rVV10": {"on_each_member's_sign": {"agree": 3, "disagree": 0}, "on_each_pair's_order": {"agree": 3, "disagree": 0}, "mean_difference": 2.29, "mean_absolute_difference_as_percent_of_the_mean_size": 42.6, "mean_absolute_difference_in_changes_between_members_as_percent_of_their_mean_size": 17.0}}}]}